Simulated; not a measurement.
{"formula": "ZnIr2S4", "space_group": "Fd-3m", "property": "lattice thermal conductivity", "of": {"temperature_K": 600}, "method": {"name": "the phonons' Boltzmann equation with three-phonon, four-phonon and isotope scattering, and wave-like tunnelling between branches, on forces from r²SCAN", "program": "The DFT code, phono3py 4.13 and FourPhonon 1.3, with our own scripts for the force constants", "known_error": "In our test of r²SCAN near 300 K on 44 crystals that are bonded in three dimensions, it lay typically 13% above single crystals' measured values and 50% above polycrystals', and one in ten was off by a factor of 2."}, "notes": ["The conductivity is a mean over directions, for the perfect lattice as it is at 0 K, whether or not that survives to this temperature.", "The force constants were fitted to the forces in 44 randomly displaced supercells, with Born charges found by perturbation theory with r²SCAN.", "The strongest bonds set the cubic forces' share, which says little of a loosely held atom.", "The carriers' medians are weighted by the heat that each mode carries, and that of the free path needn't be the product of the other two. These medians follow whichever modes still carry the heat, so more scattering can raise them.", "Branches are counted from the lowest at each wavevector.", "The phonons' mesh has 729 wavevectors, and a listed mode's share of the heat is that of all its equivalent wavevectors together. The modes nearest Γ also stand for the longer waves that the mesh misses, so their shares, and those of the lowest frequencies, depend on the mesh.", "Tunnelling between branches is in the conductivity, and is left out of the shares of the heat and of the medians.", "The crystal is taken as perfectly ordered, and any mixing of its elements on one kind of site, as in a solid solution, would usually lower the conductivity, and greatly if their masses differ widely.", "Wavevectors q are in the reciprocal axes of the conventional cell.", "The values leave out spin–orbit coupling.", "The remaining notes are on the crystal's structure and ground state.", "The gap in r²SCAN is typically 20 to 30% too narrow, by our tests."], "structure": {"origin_choice": 2, "cell": {"a": 9.996}, "sites": [["Zn", "8a", 0.125, 0.125, 0.125], ["Ir", "16d", 0.5, 0.5, 0.5], ["S", "32e", 0.2633, 0.2633, 0.2633]], "relaxed_in": "r²SCAN", "starting_structure": "a calculated one from the Open Quantum Materials Database"}, "values": {"conductivity_W_per_m_K": 13, "isotopically_pure_conductivity_W_per_m_K": 13, "conductivity_in_100_nm_grains_W_per_m_K": 6.4, "frequency_below_which_heat_is_carried_in_100_nm_grains_cm-1": {"50%": 73, "90%": 141}, "percent_of_heat_by_the_lowest_three_branches_in_100_nm_grains": 78, "lattice_thermal_diffusivity_mm2_per_s": 5.9, "isochoric_heat_capacity_MJ_per_m3_K": 2.24, "heat_carriers": {"median_free_path_nm": 87, "median_speed_km_per_s": 2.7, "median_lifetime_ps": 32, "percent_of_heat_capacity_that_carries_half_the_heat": 1.1}, "frequency_below_which_heat_is_carried_cm-1": {"50%": 59, "90%": 105}, "percent_of_heat_by_frequency_cm-1": {"0 to 20": 12, "20 to 40": 21, "40 to 60": 21, "60 to 80": 25, "80 to 100": 11, "100 to 120": 4, "120 to 140": 1, "140 to 160": 2, "over 160": 3}, "percent_of_heat_by_branch": {"1": 34, "2": 33, "3": 21, "4": 1, "5": 1, "6": 2, "7 to 42": 7}, "modes_that_carry_the_most_heat": [{"branch": 2, "at": "q = (1/9, 1/9, 1/9)", "equivalent_wavevectors": 8, "frequency_cm-1": 17, "speed_km_per_s": 2.6, "lifetime_ps": 330, "percent_of_heat": 5.8}, {"branch": 1, "at": "q = (1/9, 1/9, 1/9)", "equivalent_wavevectors": 8, "frequency_cm-1": 17, "speed_km_per_s": 2.6, "lifetime_ps": 330, "percent_of_heat": 5.8}, {"branch": 3, "at": "q = (1/3, 1/9, 1/9)", "equivalent_wavevectors": 24, "frequency_cm-1": 60, "speed_km_per_s": 4.6, "lifetime_ps": 34, "percent_of_heat": 3.9}, {"branch": 3, "at": "q = (1/9, 1/9, 1/9)", "equivalent_wavevectors": 8, "frequency_cm-1": 33, "speed_km_per_s": 5.0, "lifetime_ps": 54, "percent_of_heat": 3.5}, {"branch": 1, "at": "q = (2/9, 2/9, 0)", "equivalent_wavevectors": 12, "frequency_cm-1": 27, "speed_km_per_s": 2.7, "lifetime_ps": 160, "percent_of_heat": 3.4}, {"branch": 1, "at": "q = (1/3, 1/9, 1/9)", "equivalent_wavevectors": 24, "frequency_cm-1": 34, "speed_km_per_s": 2.9, "lifetime_ps": 61, "percent_of_heat": 2.8}, {"branch": 2, "at": "q = (1/3, 1/9, 1/9)", "equivalent_wavevectors": 24, "frequency_cm-1": 34, "speed_km_per_s": 2.7, "lifetime_ps": 57, "percent_of_heat": 2.3}, {"branch": 3, "at": "q = (2/9, 0, 0)", "equivalent_wavevectors": 6, "frequency_cm-1": 36, "speed_km_per_s": 4.8, "lifetime_ps": 55, "percent_of_heat": 2.3}], "heat_capacity_weighted_anharmonic_linewidth_percent_of_frequency": 0.91, "cubic_forces_at_classical_thermal_displacements_percent_of_harmonic": 19, "four_phonon_percent_of_heat_carrying_phonons_scattering": 11, "tunnelling_percent_of_conductivity": 3}, "ground_state": {"method": "r²SCAN", "program": "dft", "energy_above_hull_meV_per_atom": 3, "magnetic_order": "none"}, "notes_on_the_results": {"notes": ["The conductivity would be 13% higher without four-phonon scattering, and unchanged in the relaxation-time approximation.", "Our own correction for the longest sound waves, which phono3py's mesh samples poorly, gives 11% of the conductivity.", "The grains' walls are taken to scatter every phonon. The conductivity in grains includes 0.33 W/(m K) of tunnelling, which was calculated again with the walls' scattering added to the modes' widths.", "By the fitted force constants, the lowest optical mode at Γ is 110 cm⁻¹, with 88% of its kinetic energy on Ir and 12% on S; and the lowest mode of the waves that double the cell, at L, is 65 cm⁻¹, moving the atoms mostly across the wavevector, with 72% of its kinetic energy on Ir and 21% on S. A mode can be low because its atoms are heavy, so these shares needn't show which atom is held most loosely.", "A separate calculation of its harmonic spectrum, by frozen waves, found no imaginary mode at its own wavevectors."]}, "run_times": {"this_property": ["Drawing of randomly displaced supercells: 2 s on 4 vCPUs (Intel Xeon).", "r²SCAN single point, 48 runs: from 8 s (42 atoms, 9 k-points) to 28 s (70 atoms, 12 k-points) on 16 vCPUs (AMD EPYC), summing to 12 min.", "r²SCAN DFPT permittivity and Born charges with their ground state (14 atoms, 5×5×5 k-mesh, further k-points of its own for the field's response): 16 s on 16 vCPUs (AMD EPYC).", "phono3py and FourPhonon, phonon Boltzmann transport with three-phonon scattering and randomly sampled four-phonon processes, after a fit of force constants to given forces (14 atoms, 729 three-phonon q-points): 2.6 min on 16 vCPUs (AMD EPYC).", "Together these used 4.1 vCPU-hours."]}}